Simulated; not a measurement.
{"formula": "GaAlAs2", "space_group": "R3m", "property": "shifts of the vibrations at Γ with pressure", "method": {"name": "harmonic modes at Γ, from force constants by perturbation theory in r²SCAN, in cells with 2% less and more volume, with the shape and atoms relaxed", "program": "The DFT code, with our own scripts for the modes and their slopes", "known_error": "In our tests on 14 insulators without moments, half of 62 measured slopes, all under 10 cm⁻¹ per GPa, were met within 0.4, and nine in ten within 1.1."}, "notes": ["A Grüneisen parameter is −d ln ν/d ln V, and a slope is that times the frequency over the bulk modulus, both at zero pressure and 0 K.", "In our tests, two codes' Grüneisen parameters differed by up to 0.15 for lines above 170 cm⁻¹, and mostly by up to 0.4 for those from 90 to 150, and none under 90 was compared. For a line near 90 cm⁻¹ that pressure softens fast, they were −5.9 and −4.4.", "Polar modes are taken at their transverse frequencies.", "The remaining notes are on the crystal's structure and ground state.", "The gap in r²SCAN is typically 20 to 30% too narrow, by our tests."], "structure": {"cell": {"a": 4.012, "c": 19.652}, "sites": [["Ga", "3a", 0, 0, 0], ["Al", "3a", 0, 0, 0.4995], ["As", "3a", 0, 0, 0.125], ["As", "3a", 0, 0, 0.6247]], "relaxed_in": "r²SCAN", "starting_structure": "a calculated one from the Materials Project"}, "values": {"highest_mode_slope_cm-1_per_GPa": 5.8, "highest_mode_gruneisen_parameter": 1.17, "least_gruneisen_parameter_of_modes_from_50_cm-1": -1.1, "modes": [{"frequency_cm-1": 71, "symmetry": "E", "allowed_in": "Raman and infrared", "gruneisen_parameter": -1.1, "slope_cm-1_per_GPa": -1.1, "kinetic_energy_and_motion": "As 63%, Ga 21%, Al 15%"}, {"frequency_cm-1": 215, "symmetry": "A1", "allowed_in": "Raman and infrared", "gruneisen_parameter": 0.78, "slope_cm-1_per_GPa": 2.2, "kinetic_energy_and_motion": "As 92%"}, {"frequency_cm-1": 246, "symmetry": "A1", "allowed_in": "Raman and infrared", "gruneisen_parameter": 1.33, "slope_cm-1_per_GPa": 4.4, "kinetic_energy_and_motion": "Ga 66%, As 32%; stretches Ga–As"}, {"frequency_cm-1": 256, "symmetry": "E", "allowed_in": "Raman and infrared", "gruneisen_parameter": 1.37, "slope_cm-1_per_GPa": 4.7, "kinetic_energy_and_motion": "Ga 50%, As 50%; stretches Ga–As"}, {"frequency_cm-1": 359, "symmetry": "E", "allowed_in": "Raman and infrared", "gruneisen_parameter": 1.25, "slope_cm-1_per_GPa": 6.0, "kinetic_energy_and_motion": "Al 74%, As 26%; stretches Al–As"}, {"frequency_cm-1": 364, "symmetry": "A1", "allowed_in": "Raman and infrared", "gruneisen_parameter": 1.17, "slope_cm-1_per_GPa": 5.8, "kinetic_energy_and_motion": "Al 85%, As 15%; stretches Al–As"}], "bulk_modulus_GPa": 74, "percent_change_of_axes_for_1_percent_of_volume": {"a": 0.34, "c": 0.33}}, "ground_state": {"method": "r²SCAN", "program": "dft", "energy_above_hull_meV_per_atom": 3, "magnetic_order": "none"}, "notes_on_the_results": {"notes": ["A separate calculation of its harmonic spectrum, by frozen waves, found no imaginary mode at its own wavevectors."]}, "run_times": {"this_property": ["r²SCAN relaxation in a fixed cell, 5 runs (4 atoms, 500 k-points): from 9 s (1 step) to 19 s (4 steps) on 4 vCPUs (AMD EPYC), summing to 70 s.", "r²SCAN DFPT Γ-point phonons with their ground state, 3 runs (4 atoms, 256 k-points): 9 to 11 s each on 16 vCPUs (AMD EPYC), summing to 30 s.", "Together these used 13 vCPU-minutes."]}}